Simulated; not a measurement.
{"material": "amorphous Be₀.₆Ti₀.₄O₁.₄ on GaN", "family": "amorphous insulators on GaN and silicon carbide", "design": {"channel": "GaN", "host": "Be", "guest": "Ti", "share": 0.4, "nitrogen": 0}, "what": "one periodic stack of amorphous Be₀.₆Ti₀.₄O₁.₄ and GaN(0001), with two interfaces", "formula": "Be33Ga120Ti22H18N120O86", "method": "Quenched from the melt with the learned potential PET-MAD, and partly relaxed in r²SCAN with the channel's inner planes held. The barriers use this stack's line-up, HSE06 edges for the channel, and dielectric-dependent PBE0 edges for the vibrating glass. The channel is two mirrored halves, whose backs are capped with hydrogen and face each other across a gap.", "check_against_measurements": {"summary": "Barriers for holes were compared with 18 photoemission values from three groups, mostly of simple oxides on GaN. A change of insulator within one group's values was 0.63 eV off, against 1.03 eV for predicting no change, but among the metal oxides alone it was hardly better than predicting no change. Barriers for electrons failed the same check (1.6 eV off, no better than no change), and oxynitrides, the interface's own dipole and the other properties are unchecked.", "properties": {"barrier for holes": {"bar": "missed, with an error in a change of 0.63 eV, where 0.5 was allowed and predicting no change gives 1.03", "least_change_taken_as_resolved": "0.65 eV"}}, "failed": {"barrier for electrons": "an error in a change of 1.63 eV, against a bar of 0.50 and 1.60 for predicting no change"}}, "known_limit": "Against 12 measured cases on GaN and SiC, ten of this method's conduction edges were within about 0.8 eV, as often high as low. MgO's was about 3 eV too low, and that of an oxide of Al and Ti 1.5 eV too high. So a change in the barrier for electrons between insulators was no better than predicting none.", "caveats": ["By our own rule, a cell is partly crystallised if its cations' strongest Bragg peak is over half a perfect crystal's. Glassy ones have 0.15 to 0.4 of it, and some lie between.", "The hybrid's gaps of these glasses can miss those of real films by about 2 eV either way. Silica's is 9.9 eV against a measured 8.9 (Afanas'ev and Stesmans, 2000), and MgO's barriers on GaN are 2.3 eV for holes and 0.1 for electrons, against a measured 1.2 and 2.8 (Supardan and colleagues, 2019)."], "quench_ps": 13.8, "partly_crystallised": false, "strongest_bragg_peak_of_the_cations": 0.154, "barriers_ev": {"electrons": 0.81, "holes": 1.299}, "r2scan_gap_at_one_k_point_ev": 2.291, "largest_force_left_ev_angstrom": 0.072, "structure_from_learned_potential": {"lattice_angstrom": [[9.567, 5.524, 0.0], [-9.567, 5.524, 0.0], [0.0, 0.0, 45.438]], "sites_fractional": [["Ga", 0.9945, 0.5049, 0.6173], ["Ga", 0.1625, 0.8344, 0.6171], ["Ga", 0.9916, 0.9993, 0.6177], ["Ga", 0.1602, 0.3317, 0.6141], ["Ga", 0.3228, 0.6624, 0.6169], ["Ga", 0.3279, 0.1649, 0.6152], ["Ga", 0.4934, 0.4942, 0.6188], ["Ga", 0.6612, 0.8321, 0.6213], ["Ga", 0.495, 0.9982, 0.6165], ["Ga", 0.6603, 0.3334, 0.6144], ["Ga", 0.8302, 0.6677, 0.6159], ["Ga", 0.8267, 0.1644, 0.6195], ["N", 0.1618, 0.668, 0.6024], ["N", 0.3296, 0.9987, 0.6027], ["N", 0.1576, 0.1629, 0.6024], ["N", 0.3308, 0.5007, 0.603], ["N", 0.4941, 0.8284, 0.6048], ["N", 0.4932, 0.3313, 0.6019], ["N", 0.6593, 0.6654, 0.605], ["N", 0.8245, 0.998, 0.6039], ["N", 0.6627, 0.1656, 0.6036], ["N", 0.8288, 0.501, 0.6018], ["N", 0.9974, 0.836, 0.603], ["N", 0.9912, 0.334, 0.6043], ["Ga", 0.1662, 0.6669, 0.56], ["Ga", 0.3329, 0.9995, 0.56], ["Ga", 0.165, 0.1654, 0.5598], ["Ga", 0.3341, 0.5007, 0.5602], ["Ga", 0.5, 0.8323, 0.5611], ["Ga", 0.4991, 0.3337, 0.5597], ["Ga", 0.6651, 0.6668, 0.5613], ["Ga", 0.8318, 0.9994, 0.5611], ["Ga", 0.6668, 0.1663, 0.5604], ["Ga", 0.8335, 0.5006, 0.5596], ["Ga", 0.0001, 0.834, 0.5603], ["Ga", 0.9977, 0.3332, 0.5607], ["N", 0.0, 0.5, 0.5463], ["N", 0.1667, 0.8333, 0.5463], ["N", 0.0, 0.0, 0.5463], ["N", 0.1667, 0.3333, 0.5463], ["N", 0.3333, 0.6667, 0.5463], ["N", 0.3333, 0.1667, 0.5463], ["N", 0.5, 0.5, 0.5463], ["N", 0.6667, 0.8333, 0.5463], ["N", 0.5, 0.0, 0.5463], ["N", 0.6667, 0.3333, 0.5463], ["N", 0.8333, 0.6667, 0.5463], ["N", 0.8333, 0.1667, 0.5463], ["Ga", 0.0, 0.5, 0.5032], ["Ga", 0.1667, 0.8333, 0.5032], ["Ga", 0.0, 0.0, 0.5032], ["Ga", 0.1667, 0.3333, 0.5032], ["Ga", 0.3333, 0.6667, 0.5032], ["Ga", 0.3333, 0.1667, 0.5032], ["Ga", 0.5, 0.5, 0.5032], ["Ga", 0.6667, 0.8333, 0.5032], ["Ga", 0.5, 0.0, 0.5032], ["Ga", 0.6667, 0.3333, 0.5032], ["Ga", 0.8333, 0.6667, 0.5032], ["Ga", 0.8333, 0.1667, 0.5032], ["N", 0.1667, 0.6667, 0.4891], ["N", 0.3333, 1.0, 0.4891], ["N", 0.1667, 0.1667, 0.4891], ["N", 0.3333, 0.5, 0.4891], ["N", 0.5, 0.8333, 0.4891], ["N", 0.5, 0.3333, 0.4891], ["N", 0.6667, 0.6667, 0.4891], ["N", 0.8333, 1.0, 0.4891], ["N", 0.6667, 0.1667, 0.4891], ["N", 0.8333, 0.5, 0.4891], ["N", 0.0, 0.8333, 0.4891], ["N", 1.0, 0.3333, 0.4891], ["Ga", 0.1667, 0.6667, 0.446], ["Ga", 0.3333, 1.0, 0.446], ["Ga", 0.1667, 0.1667, 0.446], ["Ga", 0.3333, 0.5, 0.446], ["Ga", 0.5, 0.8333, 0.446], ["Ga", 0.5, 0.3333, 0.446], ["Ga", 0.6667, 0.6667, 0.446], ["Ga", 0.8333, 1.0, 0.446], ["Ga", 0.6667, 0.1667, 0.446], ["Ga", 0.8333, 0.5, 0.446], ["Ga", 0.0, 0.8333, 0.446], ["Ga", 1.0, 0.3333, 0.446], ["N", 0.0, 0.5, 0.4319], ["N", 0.1667, 0.8333, 0.4319], ["N", 0.0, 0.0, 0.4319], ["N", 0.1667, 0.3333, 0.4319], ["N", 0.3333, 0.6667, 0.4319], ["N", 0.3333, 0.1667, 0.4319], ["N", 0.5, 0.5, 0.4319], ["N", 0.6667, 0.8333, 0.4319], ["N", 0.5, 0.0, 0.4319], ["N", 0.6667, 0.3333, 0.4319], ["N", 0.8333, 0.6667, 0.4319], ["N", 0.8333, 0.1667, 0.4319], ["Ga", 0.0, 0.5, 0.3889], ["Ga", 0.1667, 0.8333, 0.3889], ["Ga", 0.0, 0.0, 0.3889], ["Ga", 0.1667, 0.3333, 0.3889], ["Ga", 0.3333, 0.6667, 0.3889], ["Ga", 0.3333, 0.1667, 0.3889], ["Ga", 0.5, 0.5, 0.3889], ["Ga", 0.6667, 0.8333, 0.3889], ["Ga", 0.5, 0.0, 0.3889], ["Ga", 0.6667, 0.3333, 0.3889], ["Ga", 0.8333, 0.6667, 0.3889], ["Ga", 0.8333, 0.1667, 0.3889], ["N", 0.1667, 0.6667, 0.3748], ["N", 0.3333, 1.0, 0.3748], ["N", 0.1667, 0.1667, 0.3748], ["N", 0.3333, 0.5, 0.3748], ["N", 0.5, 0.8333, 0.3748], ["N", 0.5, 0.3333, 0.3748], ["N", 0.6667, 0.6667, 0.3748], ["N", 0.8333, 1.0, 0.3748], ["N", 0.6667, 0.1667, 0.3748], ["N", 0.8333, 0.5, 0.3748], ["N", 0.0, 0.8333, 0.3748], ["N", 1.0, 0.3333, 0.3748], ["H", 0.3333, 1.0, 0.3523], ["H", 0.1667, 0.1667, 0.3523], ["H", 0.3333, 0.5, 0.3523], ["H", 0.5, 0.8333, 0.3523], ["H", 0.6667, 0.6667, 0.3523], ["H", 0.6667, 0.1667, 0.3523], ["H", 0.8333, 0.5, 0.3523], ["H", 0.0, 0.8333, 0.3523], ["H", 1.0, 0.3333, 0.3523], ["Ga", 0.0059, 0.5061, 0.001], ["Ga", 0.1676, 0.8324, 0.0021], ["Ga", 0.0125, 0.0033, 0.9989], ["Ga", 0.1696, 0.3368, 0.002], ["Ga", 0.3361, 0.6699, 0.0011], ["Ga", 0.3429, 0.1689, 0.9994], ["Ga", 0.4956, 0.4964, 0.9986], ["Ga", 0.6725, 0.836, 0.9992], ["Ga", 0.5069, 0.0029, 0.9975], ["Ga", 0.6727, 0.3444, 1.0], ["Ga", 0.8404, 0.6733, 0.9991], ["Ga", 0.8394, 0.1696, 0.0013], ["N", 0.17, 0.6673, 0.016], ["N", 0.3393, 0.0, 0.0133], ["N", 0.1758, 0.1715, 0.0136], ["N", 0.3358, 0.5037, 0.0148], ["N", 0.5055, 0.8368, 0.0135], ["N", 0.5029, 0.3363, 0.0145], ["N", 0.6662, 0.6649, 0.012], ["N", 0.8428, 0.0028, 0.0135], ["N", 0.6712, 0.1732, 0.013], ["N", 0.8398, 0.5063, 0.0141], ["N", 0.0021, 0.8361, 0.0155], ["N", 0.0021, 0.3371, 0.0149], ["Ga", 0.167, 0.6665, 0.058], ["Ga", 0.3348, 0.0001, 0.0566], ["Ga", 0.1679, 0.1666, 0.0568], ["Ga", 0.3342, 0.5009, 0.0574], ["Ga", 0.5009, 0.8343, 0.0566], ["Ga", 0.5001, 0.3338, 0.057], ["Ga", 0.6664, 0.666, 0.056], ["Ga", 0.835, 0.0, 0.0568], ["Ga", 0.6667, 0.1675, 0.0565], ["Ga", 0.8343, 0.5011, 0.057], ["Ga", 0.9998, 0.8335, 0.0575], ["Ga", 0.0002, 0.3341, 0.0576], ["N", 0.0, 0.5, 0.0712], ["N", 0.1667, 0.8333, 0.0712], ["N", 0.0, 0.0, 0.0712], ["N", 0.1667, 0.3333, 0.0712], ["N", 0.3333, 0.6667, 0.0712], ["N", 0.3333, 0.1667, 0.0712], ["N", 0.5, 0.5, 0.0712], ["N", 0.6667, 0.8333, 0.0712], ["N", 0.5, 0.0, 0.0712], ["N", 0.6667, 0.3333, 0.0712], ["N", 0.8333, 0.6667, 0.0712], ["N", 0.8333, 0.1667, 0.0712], ["Ga", 0.0, 0.5, 0.1143], ["Ga", 0.1667, 0.8333, 0.1143], ["Ga", 0.0, 0.0, 0.1143], ["Ga", 0.1667, 0.3333, 0.1143], ["Ga", 0.3333, 0.6667, 0.1143], ["Ga", 0.3333, 0.1667, 0.1143], ["Ga", 0.5, 0.5, 0.1143], ["Ga", 0.6667, 0.8333, 0.1143], ["Ga", 0.5, 0.0, 0.1143], ["Ga", 0.6667, 0.3333, 0.1143], ["Ga", 0.8333, 0.6667, 0.1143], ["Ga", 0.8333, 0.1667, 0.1143], ["N", 0.1667, 0.6667, 0.1284], ["N", 0.3333, 1.0, 0.1284], ["N", 0.1667, 0.1667, 0.1284], ["N", 0.3333, 0.5, 0.1284], ["N", 0.5, 0.8333, 0.1284], ["N", 0.5, 0.3333, 0.1284], ["N", 0.6667, 0.6667, 0.1284], ["N", 0.8333, 1.0, 0.1284], ["N", 0.6667, 0.1667, 0.1284], ["N", 0.8333, 0.5, 0.1284], ["N", 0.0, 0.8333, 0.1284], ["N", 1.0, 0.3333, 0.1284], ["Ga", 0.1667, 0.6667, 0.1715], ["Ga", 0.3333, 1.0, 0.1715], ["Ga", 0.1667, 0.1667, 0.1715], ["Ga", 0.3333, 0.5, 0.1715], ["Ga", 0.5, 0.8333, 0.1715], ["Ga", 0.5, 0.3333, 0.1715], ["Ga", 0.6667, 0.6667, 0.1715], ["Ga", 0.8333, 1.0, 0.1715], ["Ga", 0.6667, 0.1667, 0.1715], ["Ga", 0.8333, 0.5, 0.1715], ["Ga", 0.0, 0.8333, 0.1715], ["Ga", 1.0, 0.3333, 0.1715], ["N", 0.0, 0.5, 0.1856], ["N", 0.1667, 0.8333, 0.1856], ["N", 0.0, 0.0, 0.1856], ["N", 0.1667, 0.3333, 0.1856], ["N", 0.3333, 0.6667, 0.1856], ["N", 0.3333, 0.1667, 0.1856], ["N", 0.5, 0.5, 0.1856], ["N", 0.6667, 0.8333, 0.1856], ["N", 0.5, 0.0, 0.1856], ["N", 0.6667, 0.3333, 0.1856], ["N", 0.8333, 0.6667, 0.1856], ["N", 0.8333, 0.1667, 0.1856], ["Ga", 0.0, 0.5, 0.2286], ["Ga", 0.1667, 0.8333, 0.2286], ["Ga", 0.0, 0.0, 0.2286], ["Ga", 0.1667, 0.3333, 0.2286], ["Ga", 0.3333, 0.6667, 0.2286], ["Ga", 0.3333, 0.1667, 0.2286], ["Ga", 0.5, 0.5, 0.2286], ["Ga", 0.6667, 0.8333, 0.2286], ["Ga", 0.5, 0.0, 0.2286], ["Ga", 0.6667, 0.3333, 0.2286], ["Ga", 0.8333, 0.6667, 0.2286], ["Ga", 0.8333, 0.1667, 0.2286], ["N", 0.1667, 0.6667, 0.2427], ["N", 0.3333, 1.0, 0.2427], ["N", 0.1667, 0.1667, 0.2427], ["N", 0.3333, 0.5, 0.2427], ["N", 0.5, 0.8333, 0.2427], ["N", 0.5, 0.3333, 0.2427], ["N", 0.6667, 0.6667, 0.2427], ["N", 0.8333, 1.0, 0.2427], ["N", 0.6667, 0.1667, 0.2427], ["N", 0.8333, 0.5, 0.2427], ["N", 0.0, 0.8333, 0.2427], ["N", 1.0, 0.3333, 0.2427], ["H", 0.3333, 1.0, 0.2652], ["H", 0.1667, 0.1667, 0.2652], ["H", 0.3333, 0.5, 0.2652], ["H", 0.5, 0.8333, 0.2652], ["H", 0.6667, 0.6667, 0.2652], ["H", 0.6667, 0.1667, 0.2652], ["H", 0.8333, 0.5, 0.2652], ["H", 0.0, 0.8333, 0.2652], ["H", 1.0, 0.3333, 0.2652], ["Be", 0.6689, 0.643, 0.727], ["O", 0.17, 0.3409, 0.6543], ["O", 0.7804, 0.5186, 0.9112], ["O", 0.8443, 0.3676, 0.7505], ["O", 0.4774, 0.8356, 0.8725], ["O", 0.8487, 0.3076, 0.912], ["O", 0.7718, 0.1571, 0.8556], ["O", 0.4079, 0.6048, 0.9151], ["Be", 0.1664, 0.6805, 0.95], ["O", 0.304, 0.5195, 0.8034], ["Ti", 0.9889, 0.3511, 0.9389], ["Ti", 0.0534, 0.7025, 0.8433], ["O", 0.5667, 0.3425, 0.8277], ["Ti", 0.2897, 0.4006, 0.9343], ["O", 0.3032, 0.2796, 0.8088], ["Be", 0.2158, 0.869, 0.902], ["Ti", 0.9432, 0.4797, 0.7894], ["O", 0.8495, 0.8152, 0.7988], ["O", 0.9893, 0.5473, 0.657], ["O", 0.3234, 0.8133, 0.8119], ["O", 0.8135, 0.1357, 0.66], ["O", 0.871, 0.5856, 0.7852], ["Ti", 0.1552, 0.6866, 0.6793], ["Ti", 0.4196, 0.9145, 0.8455], ["O", 0.0475, 0.5634, 0.8232], ["Be", 0.2469, 0.1368, 0.7918], ["O", 0.2508, 0.2347, 0.9176], ["Ti", 0.7998, 0.4933, 0.6757], ["O", 0.7913, 0.9964, 0.7696], ["O", 0.0219, 0.5102, 0.9586], ["Be", 0.7734, 0.539, 0.9437], ["O", 0.7935, 0.7885, 0.7365], ["Be", 0.9292, 0.8208, 0.6703], ["O", 0.6028, 0.6063, 0.8126], ["O", 0.4351, 0.3543, 0.7093], ["Ti", 0.437, 0.6353, 0.8759], ["Ti", 0.4616, 0.4244, 0.8255], ["O", 0.3762, 0.0814, 0.7022], ["O", 0.2272, 0.8243, 0.8652], ["O", 0.5518, 0.6305, 0.7025], ["Be", 0.5773, 0.7728, 0.6905], ["O", 0.0023, 0.3428, 0.8604], ["O", 0.1448, 0.3356, 0.9615], ["O", 0.5225, 0.2106, 0.7468], ["O", 0.4902, 0.9899, 0.6567], ["O", 0.0372, 0.8207, 0.7566], ["O", 0.3333, 0.0243, 0.9069], ["O", 0.8622, 0.67, 0.8533], ["Be", 0.3842, 0.7859, 0.7304], ["O", 0.5921, 0.9568, 0.8253], ["Be", 0.5533, 0.4981, 0.6886], ["Be", 0.8627, 0.5651, 0.8822], ["Ti", 0.6923, 0.9559, 0.8617], ["O", 0.9471, 0.9668, 0.6578], ["O", 0.5334, 0.7779, 0.7833], ["Be", 0.1829, 0.6707, 0.8844], ["O", 0.0793, 0.8194, 0.8102], ["O", 0.2365, 0.7304, 0.9161], ["Be", 0.7267, 0.3593, 0.9052], ["O", 0.0732, 0.5594, 0.7156], ["Ti", 0.387, 0.4902, 0.7334], ["Be", 0.1287, 0.4379, 0.8773], ["Be", 0.9402, 0.7511, 0.7867], ["O", 0.8402, 0.3602, 0.6941], ["O", 0.0807, 0.4171, 0.7676], ["Ti", 0.1936, 0.8496, 0.7766], ["Be", 0.4427, 0.0487, 0.7671], ["Be", 0.9288, 0.4296, 0.7212], ["O", 0.8623, 0.6844, 0.9586], ["O", 0.6551, 0.122, 0.7088], ["O", 0.5567, 0.5728, 0.7546], ["O", 0.1653, 0.8349, 0.658], ["O", 0.8166, 0.3181, 0.8124], ["Be", 0.864, 0.2895, 0.8779], ["Be", 0.4701, 0.1283, 0.8927], ["Ti", 0.3369, 0.6847, 0.7877], ["Be", 0.775, 0.2062, 0.6849], ["O", 0.4298, 0.4519, 0.9599], ["O", 0.1501, 0.6585, 0.7718], ["Be", 0.0056, 0.014, 0.6957], ["O", 0.8678, 0.0159, 0.7068], ["O", 0.165, 0.131, 0.6974], ["Be", 0.5853, 0.6657, 0.7822], ["Be", 0.9433, 0.8145, 0.7308], ["O", 0.02, 0.6061, 0.8802], ["Be", 0.8052, 0.9362, 0.7366], ["O", 0.2653, 0.6253, 0.6576], ["O", 0.9999, 0.8633, 0.7001], ["O", 0.3652, 0.8876, 0.7548], ["O", 0.5992, 0.0693, 0.775], ["O", 0.09, 0.8817, 0.9158], ["Ti", 0.163, 0.3358, 0.7881], ["Be", 0.2505, 0.0605, 0.6828], ["Ti", 0.6808, 0.2015, 0.7463], ["O", 0.6661, 0.3888, 0.9606], ["Ti", 0.7622, 0.7435, 0.8357], ["O", 0.0913, 0.0898, 0.7825], ["Ti", 0.6702, 0.2636, 0.8399], ["O", 0.2951, 0.8045, 0.7034], ["O", 0.3027, 0.6703, 0.9616], ["Be", 0.1529, 0.5608, 0.7455], ["O", 0.2678, 0.3461, 0.7552], ["O", 0.7063, 0.5326, 0.704], ["O", 0.3166, 0.0497, 0.7839], ["O", 0.4646, 0.4528, 0.6582], ["O", 0.7679, 0.3796, 0.8687], ["O", 0.3826, 0.1641, 0.9591], ["Ti", 0.2872, 0.2991, 0.6791], ["Be", 0.8123, 0.9939, 0.6729], ["Ti", 0.7008, 0.0142, 0.9414], ["O", 0.4983, 0.1023, 0.8588], ["O", 0.5263, 0.8506, 0.7111], ["O", 0.1317, 0.4093, 0.9114], ["O", 0.1363, 0.7916, 0.9631], ["O", 0.6686, 0.3636, 0.6542], ["O", 0.0679, 0.9885, 0.9609], ["O", 0.5529, 0.017, 0.9575], ["Be", 0.9129, 0.2596, 0.8332], ["O", 0.8581, 0.1753, 0.9596], ["Be", 0.0196, 0.8203, 0.9478], ["O", 0.425, 0.4741, 0.8609], ["Ti", 0.9204, 0.0214, 0.7981], ["Ti", 0.2206, 0.0668, 0.9323], ["Be", 0.3441, 0.6905, 0.9297], ["Ti", 0.4703, 0.978, 0.6942], ["Be", 0.2266, 0.4817, 0.6709], ["O", 0.6371, 0.7469, 0.8631], ["O", 0.6689, 0.8496, 0.6623], ["O", 0.7144, 0.9888, 0.9015], ["Be", 0.4428, 0.2218, 0.7199], ["O", 0.2682, 0.4468, 0.6999], ["O", 0.5712, 0.2482, 0.9121], ["O", 0.8371, 0.9507, 0.8391], ["O", 0.9899, 0.2134, 0.8103], ["Be", 0.5347, 0.2643, 0.9441], ["O", 0.6925, 0.8688, 0.9593], ["O", 0.3026, 0.1597, 0.6548], ["O", 0.325, 0.6277, 0.7442], ["O", 0.2518, 0.5868, 0.8686], ["Be", 0.6224, 0.9478, 0.7892], ["O", 0.8423, 0.6756, 0.6564]]}, "structure_after_r2scan": {"lattice_angstrom": [[9.567, 5.524, 0.0], [-9.567, 5.524, 0.0], [0.0, 0.0, 45.438]], "sites_fractional": [["Ga", 0.9947, 0.5038, 0.6175], ["Ga", 0.1631, 0.8333, 0.6176], ["Ga", 0.9915, 0.997, 0.6179], ["Ga", 0.1606, 0.33, 0.6145], ["Ga", 0.3231, 0.6606, 0.6172], ["Ga", 0.3286, 0.1637, 0.6153], ["Ga", 0.4936, 0.4925, 0.619], ["Ga", 0.661, 0.8304, 0.6215], ["Ga", 0.4954, 0.9969, 0.6167], ["Ga", 0.6606, 0.3318, 0.6146], ["Ga", 0.8297, 0.6657, 0.6161], ["Ga", 0.8271, 0.1624, 0.6199], ["N", 0.1622, 0.6669, 0.6028], ["N", 0.3299, 0.9973, 0.6029], ["N", 0.1581, 0.1614, 0.6027], ["N", 0.3306, 0.4988, 0.6032], ["N", 0.4943, 0.8271, 0.6049], ["N", 0.4939, 0.3303, 0.602], ["N", 0.6593, 0.6641, 0.6051], ["N", 0.8248, 0.9964, 0.6042], ["N", 0.6633, 0.1642, 0.6038], ["N", 0.829, 0.4995, 0.602], ["N", 0.9976, 0.8341, 0.6032], ["N", 0.9917, 0.3328, 0.6046], ["Ga", 0.1663, 0.667, 0.5602], ["Ga", 0.3329, 0.9993, 0.5601], ["Ga", 0.1649, 0.1652, 0.56], ["Ga", 0.3341, 0.5006, 0.5603], ["Ga", 0.5, 0.832, 0.5612], ["Ga", 0.4992, 0.3336, 0.5598], ["Ga", 0.6651, 0.6667, 0.5614], ["Ga", 0.8318, 0.9993, 0.5612], ["Ga", 0.6669, 0.1662, 0.5606], ["Ga", 0.8335, 0.5005, 0.5597], ["Ga", 0.0002, 0.834, 0.5604], ["Ga", 0.9977, 0.3331, 0.5609], ["N", 0.0, 0.5, 0.5463], ["N", 0.1667, 0.8333, 0.5463], ["N", 0.0, 0.0, 0.5463], ["N", 0.1667, 0.3333, 0.5463], ["N", 0.3333, 0.6667, 0.5463], ["N", 0.3333, 0.1667, 0.5463], ["N", 0.5, 0.5, 0.5463], ["N", 0.6667, 0.8333, 0.5463], ["N", 0.5, 0.0, 0.5463], ["N", 0.6667, 0.3333, 0.5463], ["N", 0.8333, 0.6667, 0.5463], ["N", 0.8333, 0.1667, 0.5463], ["Ga", 0.0, 0.5, 0.5032], ["Ga", 0.1667, 0.8333, 0.5032], ["Ga", 0.0, 0.0, 0.5032], ["Ga", 0.1667, 0.3333, 0.5032], ["Ga", 0.3333, 0.6667, 0.5032], ["Ga", 0.3333, 0.1667, 0.5032], ["Ga", 0.5, 0.5, 0.5032], ["Ga", 0.6667, 0.8333, 0.5032], ["Ga", 0.5, 0.0, 0.5032], ["Ga", 0.6667, 0.3333, 0.5032], ["Ga", 0.8333, 0.6667, 0.5032], ["Ga", 0.8333, 0.1667, 0.5032], ["N", 0.1667, 0.6667, 0.4891], ["N", 0.3333, 1.0, 0.4891], ["N", 0.1667, 0.1667, 0.4891], ["N", 0.3333, 0.5, 0.4891], ["N", 0.5, 0.8333, 0.4891], ["N", 0.5, 0.3333, 0.4891], ["N", 0.6667, 0.6667, 0.4891], ["N", 0.8333, 1.0, 0.4891], ["N", 0.6667, 0.1667, 0.4891], ["N", 0.8333, 0.5, 0.4891], ["N", 0.0, 0.8333, 0.4891], ["N", 1.0, 0.3333, 0.4891], ["Ga", 0.1667, 0.6667, 0.446], ["Ga", 0.3333, 1.0, 0.446], ["Ga", 0.1667, 0.1667, 0.446], ["Ga", 0.3333, 0.5, 0.446], ["Ga", 0.5, 0.8333, 0.446], ["Ga", 0.5, 0.3333, 0.446], ["Ga", 0.6667, 0.6667, 0.446], ["Ga", 0.8333, 1.0, 0.446], ["Ga", 0.6667, 0.1667, 0.446], ["Ga", 0.8333, 0.5, 0.446], ["Ga", 0.0, 0.8333, 0.446], ["Ga", 1.0, 0.3333, 0.446], ["N", 0.0, 0.5, 0.4319], ["N", 0.1667, 0.8333, 0.4319], ["N", 0.0, 0.0, 0.4319], ["N", 0.1667, 0.3333, 0.4319], ["N", 0.3333, 0.6667, 0.4319], ["N", 0.3333, 0.1667, 0.4319], ["N", 0.5, 0.5, 0.4319], ["N", 0.6667, 0.8333, 0.4319], ["N", 0.5, 0.0, 0.4319], ["N", 0.6667, 0.3333, 0.4319], ["N", 0.8333, 0.6667, 0.4319], ["N", 0.8333, 0.1667, 0.4319], ["Ga", 0.0, 0.5, 0.3889], ["Ga", 0.1667, 0.8333, 0.3889], ["Ga", 0.0, 0.0, 0.3889], ["Ga", 0.1667, 0.3333, 0.3889], ["Ga", 0.3333, 0.6667, 0.3889], ["Ga", 0.3333, 0.1667, 0.3889], ["Ga", 0.5, 0.5, 0.3889], ["Ga", 0.6667, 0.8333, 0.3889], ["Ga", 0.5, 0.0, 0.3889], ["Ga", 0.6667, 0.3333, 0.3889], ["Ga", 0.8333, 0.6667, 0.3889], ["Ga", 0.8333, 0.1667, 0.3889], ["N", 0.1667, 0.6667, 0.3748], ["N", 0.3333, 1.0, 0.3748], ["N", 0.1667, 0.1667, 0.3748], ["N", 0.3333, 0.5, 0.3748], ["N", 0.5, 0.8333, 0.3748], ["N", 0.5, 0.3333, 0.3748], ["N", 0.6667, 0.6667, 0.3748], ["N", 0.8333, 1.0, 0.3748], ["N", 0.6667, 0.1667, 0.3748], ["N", 0.8333, 0.5, 0.3748], ["N", 0.0, 0.8333, 0.3748], ["N", 1.0, 0.3333, 0.3748], ["H", 0.3333, 1.0, 0.3523], ["H", 0.1667, 0.1667, 0.3523], ["H", 0.3333, 0.5, 0.3523], ["H", 0.5, 0.8333, 0.3523], ["H", 0.6667, 0.6667, 0.3523], ["H", 0.6667, 0.1667, 0.3523], ["H", 0.8333, 0.5, 0.3523], ["H", 0.0, 0.8333, 0.3523], ["H", 1.0, 0.3333, 0.3523], ["Ga", 0.007, 0.5055, 0.001], ["Ga", 0.1689, 0.832, 0.0021], ["Ga", 0.0139, 0.0028, 0.9988], ["Ga", 0.1708, 0.3363, 0.002], ["Ga", 0.3371, 0.6693, 0.0011], ["Ga", 0.3445, 0.1689, 0.9992], ["Ga", 0.4966, 0.4958, 0.9987], ["Ga", 0.674, 0.8366, 0.9994], ["Ga", 0.5085, 0.0031, 0.9978], ["Ga", 0.6737, 0.3439, 0.0001], ["Ga", 0.8416, 0.6729, 0.999], ["Ga", 0.8408, 0.1695, 0.0015], ["N", 0.1712, 0.6669, 0.0159], ["N", 0.3405, 0.0001, 0.0133], ["N", 0.1771, 0.1711, 0.0135], ["N", 0.3366, 0.5032, 0.0148], ["N", 0.5067, 0.8367, 0.0135], ["N", 0.5044, 0.336, 0.0146], ["N", 0.6676, 0.6649, 0.0119], ["N", 0.8444, 0.0029, 0.0136], ["N", 0.6728, 0.1731, 0.0131], ["N", 0.8412, 0.5062, 0.0141], ["N", 0.0035, 0.8357, 0.0154], ["N", 0.0038, 0.3371, 0.0149], ["Ga", 0.167, 0.6664, 0.0579], ["Ga", 0.3348, 0.0002, 0.0566], ["Ga", 0.168, 0.1666, 0.0567], ["Ga", 0.3342, 0.5008, 0.0573], ["Ga", 0.5009, 0.8343, 0.0566], ["Ga", 0.5001, 0.3337, 0.0571], ["Ga", 0.6665, 0.666, 0.056], ["Ga", 0.8353, 0.0001, 0.0567], ["Ga", 0.6668, 0.1675, 0.0565], ["Ga", 0.8344, 0.5011, 0.057], ["Ga", 0.9998, 0.8335, 0.0574], ["Ga", 0.0003, 0.3342, 0.0576], ["N", 0.0, 0.5, 0.0712], ["N", 0.1667, 0.8333, 0.0712], ["N", 0.0, 0.0, 0.0712], ["N", 0.1667, 0.3333, 0.0712], ["N", 0.3333, 0.6667, 0.0712], ["N", 0.3333, 0.1667, 0.0712], ["N", 0.5, 0.5, 0.0712], ["N", 0.6667, 0.8333, 0.0712], ["N", 0.5, 0.0, 0.0712], ["N", 0.6667, 0.3333, 0.0712], ["N", 0.8333, 0.6667, 0.0712], ["N", 0.8333, 0.1667, 0.0712], ["Ga", 0.0, 0.5, 0.1143], ["Ga", 0.1667, 0.8333, 0.1143], ["Ga", 0.0, 0.0, 0.1143], ["Ga", 0.1667, 0.3333, 0.1143], ["Ga", 0.3333, 0.6667, 0.1143], ["Ga", 0.3333, 0.1667, 0.1143], ["Ga", 0.5, 0.5, 0.1143], ["Ga", 0.6667, 0.8333, 0.1143], ["Ga", 0.5, 0.0, 0.1143], ["Ga", 0.6667, 0.3333, 0.1143], ["Ga", 0.8333, 0.6667, 0.1143], ["Ga", 0.8333, 0.1667, 0.1143], ["N", 0.1667, 0.6667, 0.1284], ["N", 0.3333, 1.0, 0.1284], ["N", 0.1667, 0.1667, 0.1284], ["N", 0.3333, 0.5, 0.1284], ["N", 0.5, 0.8333, 0.1284], ["N", 0.5, 0.3333, 0.1284], ["N", 0.6667, 0.6667, 0.1284], ["N", 0.8333, 1.0, 0.1284], ["N", 0.6667, 0.1667, 0.1284], ["N", 0.8333, 0.5, 0.1284], ["N", 0.0, 0.8333, 0.1284], ["N", 1.0, 0.3333, 0.1284], ["Ga", 0.1667, 0.6667, 0.1715], ["Ga", 0.3333, 1.0, 0.1715], ["Ga", 0.1667, 0.1667, 0.1715], ["Ga", 0.3333, 0.5, 0.1715], ["Ga", 0.5, 0.8333, 0.1715], ["Ga", 0.5, 0.3333, 0.1715], ["Ga", 0.6667, 0.6667, 0.1715], ["Ga", 0.8333, 1.0, 0.1715], ["Ga", 0.6667, 0.1667, 0.1715], ["Ga", 0.8333, 0.5, 0.1715], ["Ga", 0.0, 0.8333, 0.1715], ["Ga", 1.0, 0.3333, 0.1715], ["N", 0.0, 0.5, 0.1856], ["N", 0.1667, 0.8333, 0.1856], ["N", 0.0, 0.0, 0.1856], ["N", 0.1667, 0.3333, 0.1856], ["N", 0.3333, 0.6667, 0.1856], ["N", 0.3333, 0.1667, 0.1856], ["N", 0.5, 0.5, 0.1856], ["N", 0.6667, 0.8333, 0.1856], ["N", 0.5, 0.0, 0.1856], ["N", 0.6667, 0.3333, 0.1856], ["N", 0.8333, 0.6667, 0.1856], ["N", 0.8333, 0.1667, 0.1856], ["Ga", 0.0, 0.5, 0.2286], ["Ga", 0.1667, 0.8333, 0.2286], ["Ga", 0.0, 0.0, 0.2286], ["Ga", 0.1667, 0.3333, 0.2286], ["Ga", 0.3333, 0.6667, 0.2286], ["Ga", 0.3333, 0.1667, 0.2286], ["Ga", 0.5, 0.5, 0.2286], ["Ga", 0.6667, 0.8333, 0.2286], ["Ga", 0.5, 0.0, 0.2286], ["Ga", 0.6667, 0.3333, 0.2286], ["Ga", 0.8333, 0.6667, 0.2286], ["Ga", 0.8333, 0.1667, 0.2286], ["N", 0.1667, 0.6667, 0.2427], ["N", 0.3333, 1.0, 0.2427], ["N", 0.1667, 0.1667, 0.2427], ["N", 0.3333, 0.5, 0.2427], ["N", 0.5, 0.8333, 0.2427], ["N", 0.5, 0.3333, 0.2427], ["N", 0.6667, 0.6667, 0.2427], ["N", 0.8333, 1.0, 0.2427], ["N", 0.6667, 0.1667, 0.2427], ["N", 0.8333, 0.5, 0.2427], ["N", 0.0, 0.8333, 0.2427], ["N", 1.0, 0.3333, 0.2427], ["H", 0.3333, 1.0, 0.2652], ["H", 0.1667, 0.1667, 0.2652], ["H", 0.3333, 0.5, 0.2652], ["H", 0.5, 0.8333, 0.2652], ["H", 0.6667, 0.6667, 0.2652], ["H", 0.6667, 0.1667, 0.2652], ["H", 0.8333, 0.5, 0.2652], ["H", 0.0, 0.8333, 0.2652], ["H", 1.0, 0.3333, 0.2652], ["Be", 0.6675, 0.6376, 0.7278], ["O", 0.1716, 0.3376, 0.6547], ["O", 0.7866, 0.5156, 0.9113], ["O", 0.8479, 0.3668, 0.7508], ["O", 0.4811, 0.8333, 0.8724], ["O", 0.8511, 0.3024, 0.9119], ["O", 0.778, 0.1551, 0.8556], ["O", 0.4129, 0.6033, 0.915], ["Be", 0.1712, 0.6809, 0.9498], ["O", 0.3094, 0.519, 0.804], ["Ti", 0.9926, 0.35, 0.939], ["Ti", 0.0575, 0.6986, 0.8433], ["O", 0.5714, 0.3407, 0.8283], ["Ti", 0.2919, 0.3982, 0.9342], ["O", 0.307, 0.2779, 0.8088], ["Be", 0.2194, 0.8679, 0.9017], ["Ti", 0.9477, 0.4775, 0.7896], ["O", 0.855, 0.8125, 0.7994], ["O", 0.9907, 0.5467, 0.6573], ["O", 0.3284, 0.8101, 0.8118], ["O", 0.8155, 0.1332, 0.6605], ["O", 0.8747, 0.5832, 0.7862], ["Ti", 0.1562, 0.6851, 0.6795], ["Ti", 0.4253, 0.9125, 0.8451], ["O", 0.0549, 0.5608, 0.8233], ["Be", 0.2512, 0.1338, 0.7925], ["O", 0.252, 0.2311, 0.918], ["Ti", 0.8002, 0.4899, 0.6759], ["O", 0.793, 0.9918, 0.7703], ["O", 0.0233, 0.508, 0.9586], ["Be", 0.7774, 0.5368, 0.9438], ["O", 0.7914, 0.7824, 0.7379], ["Be", 0.9275, 0.8158, 0.6705], ["O", 0.6067, 0.6053, 0.8129], ["O", 0.4347, 0.3491, 0.7094], ["Ti", 0.4427, 0.6329, 0.8757], ["Ti", 0.4662, 0.4226, 0.8254], ["O", 0.3778, 0.0771, 0.7024], ["O", 0.2314, 0.8217, 0.8652], ["O", 0.5522, 0.6265, 0.7031], ["Be", 0.5797, 0.7696, 0.6909], ["O", 0.0078, 0.3424, 0.8605], ["O", 0.1458, 0.3337, 0.9615], ["O", 0.524, 0.2086, 0.7469], ["O", 0.4926, 0.9872, 0.657], ["O", 0.0384, 0.8171, 0.7567], ["O", 0.337, 0.0228, 0.9068], ["O", 0.8674, 0.6681, 0.8538], ["Be", 0.3863, 0.7832, 0.7305], ["O", 0.5969, 0.954, 0.8252], ["Be", 0.5531, 0.4943, 0.6887], ["Be", 0.8688, 0.5631, 0.8824], ["Ti", 0.6964, 0.9539, 0.862], ["O", 0.9477, 0.9627, 0.6582], ["O", 0.5364, 0.7746, 0.7834], ["Be", 0.1896, 0.6708, 0.8841], ["O", 0.0847, 0.8159, 0.8103], ["O", 0.241, 0.7296, 0.9161], ["Be", 0.7312, 0.3562, 0.9052], ["O", 0.0744, 0.559, 0.716], ["Ti", 0.3864, 0.485, 0.7337], ["Be", 0.1332, 0.4384, 0.8775], ["Be", 0.9457, 0.7489, 0.7872], ["O", 0.8422, 0.3575, 0.6946], ["O", 0.0856, 0.4189, 0.7683], ["Ti", 0.1971, 0.8493, 0.7764], ["Be", 0.4471, 0.0462, 0.7672], ["Be", 0.9308, 0.4289, 0.7214], ["O", 0.866, 0.6829, 0.9586], ["O", 0.6572, 0.1196, 0.7091], ["O", 0.5549, 0.566, 0.7553], ["O", 0.1675, 0.8363, 0.6586], ["O", 0.8222, 0.316, 0.8127], ["Be", 0.8686, 0.2882, 0.8777], ["Be", 0.4745, 0.1262, 0.8927], ["Ti", 0.3404, 0.6826, 0.7875], ["Be", 0.777, 0.2036, 0.6854], ["O", 0.4296, 0.4476, 0.9603], ["O", 0.1546, 0.6595, 0.7717], ["Be", 0.0051, 0.0073, 0.6958], ["O", 0.8684, 0.0105, 0.7074], ["O", 0.1655, 0.1233, 0.697], ["Be", 0.5886, 0.6631, 0.7823], ["Be", 0.9405, 0.8072, 0.7314], ["O", 0.0257, 0.6026, 0.8801], ["Be", 0.805, 0.9313, 0.7373], ["O", 0.2663, 0.6222, 0.658], ["O", 0.995, 0.8544, 0.7006], ["O", 0.3695, 0.8868, 0.7546], ["O", 0.6039, 0.0689, 0.775], ["O", 0.0928, 0.8785, 0.9157], ["Ti", 0.1684, 0.3375, 0.7889], ["Be", 0.2542, 0.0558, 0.6821], ["Ti", 0.6833, 0.2017, 0.7464], ["O", 0.6685, 0.3877, 0.9606], ["Ti", 0.7678, 0.7424, 0.8361], ["O", 0.094, 0.0784, 0.7839], ["Ti", 0.6744, 0.26, 0.8399], ["O", 0.2974, 0.8015, 0.7034], ["O", 0.3044, 0.6664, 0.9615], ["Be", 0.1559, 0.5614, 0.7457], ["O", 0.2664, 0.3407, 0.7556], ["O", 0.7059, 0.5275, 0.7044], ["O", 0.3226, 0.0476, 0.7847], ["O", 0.4652, 0.4509, 0.6585], ["O", 0.7731, 0.3765, 0.8687], ["O", 0.3858, 0.1634, 0.9591], ["Ti", 0.2865, 0.2934, 0.6792], ["Be", 0.8135, 0.9909, 0.6733], ["Ti", 0.7035, 0.016, 0.9414], ["O", 0.5044, 0.0999, 0.8592], ["O", 0.5288, 0.8476, 0.7115], ["O", 0.1363, 0.4095, 0.9115], ["O", 0.1405, 0.7911, 0.9631], ["O", 0.6695, 0.3589, 0.6546], ["O", 0.072, 0.9873, 0.9609], ["O", 0.5573, 0.0192, 0.958], ["Be", 0.9189, 0.2577, 0.8334], ["O", 0.8605, 0.176, 0.96], ["Be", 0.0228, 0.8181, 0.9476], ["O", 0.4286, 0.4704, 0.861], ["Ti", 0.9246, 0.0175, 0.7989], ["Ti", 0.2238, 0.0636, 0.9323], ["Be", 0.3467, 0.6866, 0.9295], ["Ti", 0.4731, 0.9751, 0.6945], ["Be", 0.2299, 0.4788, 0.6712], ["O", 0.6419, 0.7456, 0.8636], ["O", 0.6702, 0.8462, 0.6627], ["O", 0.715, 0.9877, 0.9016], ["Be", 0.4436, 0.2174, 0.7199], ["O", 0.2679, 0.4416, 0.7003], ["O", 0.5752, 0.2465, 0.9121], ["O", 0.8428, 0.948, 0.8398], ["O", 0.997, 0.2122, 0.8106], ["Be", 0.5378, 0.2633, 0.944], ["O", 0.6967, 0.8719, 0.9596], ["O", 0.3085, 0.1589, 0.655], ["O", 0.327, 0.6254, 0.744], ["O", 0.257, 0.5856, 0.8687], ["Be", 0.63, 0.9463, 0.7884], ["O", 0.8404, 0.6708, 0.6566]]}, "definitions": "The barrier for holes is the channel's valence edge less the insulator's, and that for electrons is the insulator's conduction edge less the channel's. By our own rule, the glass's valence edge passes over one filled level for every 20 anions, which in oxides usually puts it 0.2 to 0.7 eV under the highest, and with nitrogen can put it further. Its conduction edge passes over up to as many empty levels that are spread over fewer than ten atoms.", "run_times": ["r²SCAN and HSE06 on the channel's crystal (4 atoms): 11 s on 16 vCPUs (Intel Xeon).", "melt, quench and vibrations of the glass with PET-MAD, 6 runs (120 atoms): 2,439 to 3,404 s each on 4 vCPUs (AMD EPYC).", "r²SCAN relaxation of the glass in the DFT code, 6 runs (120 atoms): 126 to 853 s each on 16 vCPUs (AMD EPYC, Intel Xeon).", "levels of the glass in the DFT code, once with HSE06 and twice with dielectric-dependent PBE0, 6 runs (120 atoms): 189 to 798 s each on 16 vCPUs (AMD EPYC, Intel Xeon).", "melt and quench of the insulator on the channel with PET-MAD, 10 runs (309 atoms): 869 to 2,439 s each on 16 vCPUs (AMD EPYC, Intel Xeon).", "r²SCAN relaxation of the stack in the DFT code, 10 runs (399 atoms): 353 to 809 s each on 16 vCPUs (AMD EPYC, Intel Xeon)."]}